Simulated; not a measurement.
{"material": "amorphous SiO₂/largely crystalline HfO₂ with an oxide layer of 50% V and 50% Y", "family": "dipole layers between amorphous silica and largely crystalline hafnia", "design": {"dopant": "V", "codopant": "Y", "share": 50}, "added_cations_1e14_per_cm2": {"V": 3.63, "Y": 3.63}, "method": "Learned potentials made this structure. NEP89 quenched the two films, and PET-MAD relaxed them, and then, with every mass set to 25 u, melted the middle of the stack at 5000 K, held it at 3200 K for 4.5 ps, cooled it to 1400 K in 9 ps and then to 100 K, and relaxed it. r²SCAN at 500 eV (PAW, Γ point, dipole correction) then relaxed it for up to 12 steps, towards 0.12 eV/Å. Atoms tagged 0 stayed where the potentials put them, and those tagged 2 moved as one body. The undoped stacks' and crystalline oxides' values were calculated beforehand in the DFT code, with the same PAW files. A threshold shift is the vacuum step of a blank, which is the same stack with a layer of HfO₂, less this stack's.", "check_against_measurements": "This method missed its check: for six elements, differences between mean shifts were 0.32 V off, where 0.25 was allowed and predicting no change gives 0.44. That supports a large change's direction, and not its size. The other quantities are unchecked. No measured shift was compared for V. Measured with Y alone, in other stacks: −0.14 V for 0.1 nm of its oxide, and −0.22 V for 0.7 nm (Zheng et al., IEEE Transactions on Electron Devices, 2022).", "limits": "There is no silicon channel, gate metal or fixed charge, and the layer was put at the interface by hand. The potentials have no explicit long-range electrostatics. PET-MAD's energies favour large dipoles more than r²SCAN's do, so it probably exaggerates differences between layers. The slab's free faces can set its gap. The melt's height is fixed by an assumed volume for each oxide, which the added thickness mostly repeats.", "note": "This is one small glass. Its step scatters from glass to glass by 0.6 to 1.2 V, depending on the layer, so only the mean of many is a prediction. A state's shares are as the DFT code divides it among the atoms, and another division would give other shares.", "zero_of_the_shifts": "The blank only adds HfO₂ to HfO₂, which should shift nothing, yet its vacuum step lies 0.26 ± 0.05 V from that of the stack with no layer, for an unknown cause. So the zero of these shifts is unsure by about that much, and those from the blank were mostly more negative than the measured ones. This layer's mean shift is negative from the blank and positive from the stack with no layer, so the calculation doesn't show which way it moves a threshold.", "threshold_shift_of_all_cells_V": {"mean": -0.261, "standard_error": 0.068, "cells": 127, "mean_from_the_stack_with_no_layer": 0.007}, "r2SCAN": {"vacuum_step_hafnia_less_silica_eV": -0.853, "slab_gap_eV": 1.884, "highest_filled_state_shares": {"O": 0.95, "Si": 0.0, "Hf": 0.05, "Y": 0.0, "V": 0.0}, "lowest_empty_state_shares": {"O": 0.25, "Si": 0.0, "Hf": 0.04, "Y": 0.0, "V": 0.71}, "threshold_shift_V": 0.119, "largest_force_left_eV_per_angstrom": 0.112, "dopants": {"V": {"effective_coordination_number": 3.97, "oxygen_bond_angstrom": 1.73, "share_of_its_oxygens_on_Si": 0.06, "share_of_its_oxygens_on_Hf": 0.71}, "Y": {"effective_coordination_number": 5.75, "oxygen_bond_angstrom": 2.317, "share_of_its_oxygens_on_Si": 0.26, "share_of_its_oxygens_on_Hf": 0.7}}, "Si_O_Si_bridges": 45, "oxygens_on_one_Si": 6, "O_O_bonds": 0}, "structure_from_the_learned_potentials": {"cell_angstrom": [10.5, 10.5, 30.0], "elements": "O O Si O O O O O O O Si O O O Si Si O O Si Si O O Si Si O O Si O Si Si O Si Si Si Si Si O Si Si O Si O Si O O O O O Si O O O O O O Si O O O O O O O Si O O Si O O O O O O Hf Hf Hf O O O Hf O O O O O Hf O O O Hf Hf Hf O O O Hf O O O O O Hf O O O O O O O Hf O O O O Hf O Hf O O Hf Hf O O O Hf O O O O O Hf O Hf Hf Hf Hf O Hf O O O Hf O Hf O O Y O O O V O O O V O Y O O O O O O V O Y V Y", "tags": "101000101101001011110110100000111000111111111010111100001000001000010111221122212111221111121222212112122121221211111212211122222221111211122221111111111111111111111111", "positions_angstrom": [[8.307, 8.828, 10.22], [10.096, 2.97, 6.317], [0.961, 9.638, 11.437], [10.276, 7.886, 8.44], [8.275, 9.634, 7.797], [0.673, 5.413, 7.559], [8.212, 4.733, 10.756], [6.567, 9.819, 5.652], [1.186, 6.265, 10.035], [9.385, 1.378, 13.824], [7.968, 6.648, 6.666], [5.399, 6.388, 13.45], [10.433, 0.871, 7.862], [6.603, 4.826, 8.658], [8.402, 0.055, 14.097], [10.237, 1.318, 6.307], [2.877, 4.855, 12.128], [0.847, 2.967, 13.366], [5.589, 5.135, 14.491], [2.517, 5.543, 10.667], [8.426, 7.992, 5.81], [3.695, 2.549, 11.438], [6.006, 7.866, 13.16], [3.906, 7.888, 8.216], [3.617, 6.715, 10.772], [9.047, 0.356, 5.683], [1.273, 0.52, 8.693], [5.052, 3.951, 6.837], [8.095, 9.594, 6.184], [8.754, 8.41, 8.749], [7.198, 5.161, 14.906], [3.768, 8.288, 11.083], [3.142, 2.727, 9.904], [2.573, 0.771, 6.153], [4.541, 2.48, 7.287], [5.128, 10.182, 6.317], [2.396, 8.927, 11.696], [10.44, 1.846, 12.631], [8.559, 8.823, 11.79], [8.032, 10.151, 12.55], [6.75, 4.198, 10.14], [5.036, 8.564, 12.067], [4.257, 3.932, 12.136], [2.743, 4.288, 9.658], [10.041, 5.485, 13.373], [2.347, 10.496, 7.588], [7.607, 7.64, 12.489], [4.578, 6.407, 8.067], [8.915, 3.334, 10.176], [9.787, 2.491, 11.262], [5.466, 4.401, 11.104], [7.404, 2.675, 9.941], [7.896, 7.128, 8.235], [5.435, 1.147, 6.999], [3.135, 2.264, 6.491], [9.962, 4.317, 7.279], [1.739, 5.245, 15.07], [4.354, 2.448, 8.894], [2.32, 7.533, 7.977], [6.473, 6.124, 6.309], [8.878, 5.3, 6.556], [1.109, 0.936, 5.472], [4.075, 8.796, 9.578], [0.96, 6.769, 8.453], [9.624, 3.639, 8.726], [4.681, 8.892, 7.202], [5.628, 5.337, 7.46], [1.89, 1.781, 9.523], [3.78, 10.468, 5.393], [10.192, 8.691, 11.937], [0.816, 0.544, 12.23], [0.864, 9.945, 9.84], [5.769, 5.662, 22.596], [7.023, 2.16, 24.178], [6.768, 5.495, 17.098], [5.933, 2.031, 20.283], [8.492, 5.664, 22.783], [5.769, 2.16, 22.595], [5.731, 0.411, 24.552], [3.77, 7.527, 18.765], [5.73, 7.417, 24.552], [4.142, 8.292, 16.78], [1.926, 0.475, 20.852], [10.0, 9.326, 18.893], [0.477, 3.912, 24.544], [9.608, 7.412, 23.07], [2.326, 8.835, 19.356], [9.974, 7.637, 20.934], [7.914, 5.662, 19.095], [3.35, 0.302, 19.377], [8.456, 0.339, 19.219], [7.026, 9.159, 24.178], [7.14, 0.345, 20.804], [3.244, 2.163, 22.792], [5.772, 9.157, 22.594], [9.606, 3.912, 23.07], [0.477, 0.412, 24.545], [7.159, 7.364, 20.826], [8.493, 9.161, 22.784], [4.747, 4.042, 20.856], [9.435, 2.187, 18.845], [4.356, 7.415, 23.082], [10.222, 7.072, 18.049], [8.173, 7.41, 24.6], [2.918, 3.912, 24.604], [4.549, 7.38, 20.707], [5.73, 3.914, 24.553], [7.173, 3.675, 20.232], [8.171, 3.912, 24.596], [1.768, 9.161, 24.177], [9.654, 3.757, 20.825], [0.476, 7.412, 24.545], [3.259, 0.604, 16.902], [7.427, 9.0, 18.927], [6.209, 5.532, 20.517], [2.122, 3.435, 17.174], [0.657, 2.158, 20.471], [0.52, 5.656, 22.588], [5.044, 5.213, 16.016], [1.77, 5.66, 24.176], [7.025, 5.662, 24.177], [3.391, 9.648, 14.528], [4.616, 0.337, 20.96], [4.271, 2.078, 19.051], [9.607, 0.413, 23.072], [3.241, 9.165, 22.792], [2.917, 0.413, 24.607], [3.242, 5.664, 22.79], [0.516, 2.16, 22.59], [8.173, 0.411, 24.599], [4.358, 0.413, 23.083], [9.836, 0.388, 20.891], [10.048, 8.749, 16.772], [0.705, 9.296, 20.53], [6.048, 9.105, 20.54], [4.358, 3.914, 23.08], [2.444, 6.103, 18.134], [0.769, 5.635, 16.976], [5.276, 5.831, 18.658], [0.518, 9.157, 22.59], [8.49, 2.161, 22.783], [1.77, 2.162, 24.176], [2.916, 7.412, 24.605], [8.748, 7.492, 19.412], [7.672, 7.317, 16.727], [6.877, 1.39, 18.535], [3.42, 4.135, 19.01], [7.76, 3.812, 17.421], [6.362, 8.559, 14.545], [1.469, 1.268, 18.646], [0.474, 4.456, 14.298], [10.044, 4.142, 15.734], [0.463, 1.53, 16.17], [7.324, 0.702, 15.119], [1.826, 1.781, 17.045], [4.914, 3.898, 13.626], [8.634, 6.838, 14.492], [1.398, 9.195, 16.404], [8.713, 10.407, 17.121], [4.841, 9.371, 18.886], [10.211, 4.59, 18.429], [10.392, 7.021, 15.69], [9.079, 9.217, 14.817], [3.074, 9.476, 16.066], [1.897, 3.561, 20.279], [6.693, 9.408, 16.545], [8.904, 3.92, 19.256], [8.708, 2.123, 16.404]]}, "structure_after_r2SCAN": {"cell_angstrom": [10.5, 10.5, 30.0], "elements": "O O Si O O O O O O O Si O O O Si Si O O Si Si O O Si Si O O Si O Si Si O Si Si Si Si Si O Si Si O Si O Si O O O O O Si O O O O O O Si O O O O O O O Si O O Si O O O O O O Hf Hf Hf O O O Hf O O O O O Hf O O O Hf Hf Hf O O O Hf O O O O O Hf O O O O O O O Hf O O O O Hf O Hf O O Hf Hf O O O Hf O O O O O Hf O Hf Hf Hf Hf O Hf O O O Hf O Hf O O Y O O O V O O O V O Y O O O O O O V O Y V Y", "tags": "101000101101001011110110100000111000111111111010111100001000001000010111221122212111221111121222212112122121221211111212211122222221111211122221111111111111111111111111", "positions_angstrom": [[8.278, 8.832, 10.196], [10.096, 2.97, 6.317], [0.98, 9.613, 11.407], [10.276, 7.886, 8.44], [8.275, 9.634, 7.797], [0.673, 5.413, 7.559], [8.223, 4.733, 10.756], [6.567, 9.819, 5.652], [1.191, 6.272, 10.028], [9.475, 1.501, 13.69], [7.968, 6.648, 6.666], [5.425, 6.524, 13.474], [10.433, 0.871, 7.862], [6.603, 4.826, 8.658], [8.455, 0.186, 13.895], [10.237, 1.318, 6.307], [2.89, 4.867, 12.106], [1.045, 3.002, 13.15], [5.728, 5.2, 14.37], [2.525, 5.555, 10.642], [8.426, 7.992, 5.81], [3.715, 2.565, 11.43], [6.026, 8.001, 13.161], [3.906, 7.888, 8.216], [3.645, 6.706, 10.734], [9.047, 0.356, 5.683], [1.273, 0.52, 8.693], [5.052, 3.951, 6.837], [8.095, 9.594, 6.184], [8.754, 8.41, 8.749], [7.374, 5.259, 14.614], [3.786, 8.282, 11.061], [3.143, 2.725, 9.9], [2.573, 0.771, 6.153], [4.541, 2.48, 7.287], [5.128, 10.182, 6.317], [2.387, 8.864, 11.667], [10.57, 1.889, 12.517], [8.559, 8.912, 11.75], [8.059, 10.323, 12.352], [6.764, 4.204, 10.131], [5.079, 8.586, 11.982], [4.284, 3.953, 12.099], [2.734, 4.284, 9.652], [10.525, 5.674, 12.854], [2.347, 10.496, 7.588], [7.638, 7.756, 12.512], [4.578, 6.407, 8.067], [8.918, 3.334, 10.159], [9.851, 2.499, 11.179], [5.468, 4.432, 11.058], [7.408, 2.68, 9.939], [7.896, 7.128, 8.235], [5.435, 1.147, 6.999], [3.135, 2.264, 6.491], [9.962, 4.317, 7.279], [2.117, 5.391, 14.706], [4.354, 2.448, 8.894], [2.32, 7.533, 7.977], [6.473, 6.124, 6.309], [8.878, 5.3, 6.556], [1.109, 0.936, 5.472], [4.058, 8.811, 9.56], [0.96, 6.769, 8.453], [9.624, 3.639, 8.726], [4.681, 8.892, 7.202], [5.628, 5.337, 7.46], [1.893, 1.775, 9.53], [3.78, 10.468, 5.393], [10.183, 8.708, 11.902], [0.878, 0.533, 12.177], [0.87, 9.925, 9.816], [6.163, 5.866, 22.135], [7.417, 2.364, 23.716], [7.142, 5.674, 16.79], [6.316, 2.214, 19.828], [8.886, 5.868, 22.321], [6.163, 2.364, 22.134], [6.125, 0.615, 24.091], [4.097, 7.731, 18.315], [6.124, 7.62, 24.09], [4.178, 8.428, 16.342], [2.332, 0.69, 20.373], [10.356, 9.499, 18.473], [0.871, 4.116, 24.082], [10.002, 7.616, 22.609], [2.703, 9.056, 18.902], [10.393, 7.83, 20.492], [8.34, 5.827, 18.719], [3.724, 0.512, 18.876], [8.86, 0.526, 18.823], [7.42, 9.362, 23.716], [7.517, 0.547, 20.36], [3.638, 2.367, 22.33], [6.166, 9.361, 22.133], [10.0, 4.116, 22.608], [0.871, 0.615, 24.083], [7.535, 7.549, 20.397], [8.887, 9.365, 22.322], [5.156, 4.218, 20.384], [9.808, 2.371, 18.435], [4.75, 7.619, 22.62], [10.562, 7.249, 17.611], [8.567, 7.614, 24.139], [3.312, 4.116, 24.142], [4.89, 7.711, 20.285], [6.124, 4.118, 24.091], [7.588, 3.825, 19.818], [8.565, 4.116, 24.135], [2.162, 9.365, 23.716], [10.087, 3.981, 20.377], [0.87, 7.616, 24.083], [3.574, 0.795, 16.424], [7.813, 9.188, 18.526], [6.648, 5.673, 20.117], [2.496, 3.629, 16.728], [1.078, 2.388, 20.016], [0.914, 5.86, 22.126], [5.31, 5.197, 15.931], [2.164, 5.864, 23.715], [7.419, 5.866, 23.716], [3.504, 9.836, 14.048], [4.994, 0.504, 20.457], [4.689, 2.256, 18.556], [10.001, 0.617, 22.61], [3.635, 9.368, 22.33], [3.311, 0.617, 24.145], [3.636, 5.868, 22.329], [0.91, 2.364, 22.128], [8.567, 0.615, 24.138], [4.752, 0.617, 22.622], [10.248, 0.598, 20.446], [10.27, 8.929, 16.339], [1.098, 9.516, 20.084], [6.396, 9.278, 20.081], [4.752, 4.118, 22.619], [2.811, 6.282, 17.726], [1.144, 5.87, 16.558], [5.684, 6.089, 18.318], [0.912, 9.361, 22.128], [8.884, 2.365, 22.322], [2.164, 2.366, 23.714], [3.31, 7.616, 24.144], [9.136, 7.68, 19.018], [8.024, 7.449, 16.36], [7.273, 1.551, 18.05], [3.878, 4.336, 18.467], [8.132, 3.997, 17.09], [6.286, 8.875, 14.443], [1.822, 1.477, 18.186], [0.852, 4.641, 13.879], [10.256, 4.565, 15.222], [0.71, 1.889, 15.783], [7.404, 0.868, 14.911], [2.138, 1.994, 16.578], [4.997, 3.966, 13.555], [9.039, 6.762, 14.144], [1.545, 9.594, 15.946], [9.056, 10.62, 16.728], [5.265, 9.565, 18.306], [10.605, 4.743, 17.935], [10.79, 7.264, 15.234], [9.151, 9.324, 14.506], [3.237, 9.692, 15.597], [2.345, 3.742, 19.746], [6.886, 9.675, 16.38], [9.316, 4.103, 18.812], [8.902, 2.257, 16.065]]}, "run_times": ["melt and quench of 2 cells with the learned potential PET-MAD, 64 runs (168 atoms): 2,280 to 5,525 s each on 4 vCPUs (AMD EPYC, Intel Xeon).", "r²SCAN relaxation, 128 runs (168 atoms): 89 to 735 s each on 16 vCPUs (AMD EPYC, Intel Xeon).", "HSE06 single point, 4 runs (168 atoms): 454 to 712 s each on 16 vCPUs (AMD EPYC)."]}